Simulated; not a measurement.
{"formula": "C11H12ClO4P", "space_group": "P-1", "property": "refractive index and optical absorption", "method": {"name": "r²SCAN+rVV10 by independent particles, moved to HSE06's gap, without excitons, local fields, phonons or spin–orbit coupling", "program": "dft", "known_error": "In our tests on three crystals of molecules or rare-gas atoms the refractive index was 6 to 9% too high, partly because their relaxed cells are denser than the measured ones."}, "notes": ["Local fields, which are strong in a molecule or a molecular ion, would lower the index most along its bonds, and can halve the birefringence, though they hardly changed a carbonate's.", "The onsets rest on HSE06's gap, which is too narrow in such crystals, and leave out excitons, which lower a real edge and so take back much of that error, or reverse it. In our two tests, that gap lay 0.3 and 0.4 eV above the measured edge of absorption.", "Coordinates of k are in the reciprocal axes of the conventional cell.", "The remaining notes are on the crystal's structure and ground state.", "In a crystal of molecules, the gap in r²SCAN+rVV10 was typically 35 to 45% narrower than by G₀W₀ in our tests."], "caution": "Some of these results are doubtful; see the notes after them.", "values": {"refractive_index_at_long_wavelengths": 1.75, "electronic_permittivity": 3.05, "refractive_index_at_589_nm": 1.8, "refractive_index_at_589_nm_by_polarisation": {"at 11° from c": 1.56, "at 45° from a": 1.83, "at 44° from b": 1.98}, "birefringence_at_long_wavelengths": 0.347, "birefringence_at_589_nm": 0.414, "abbe_number": 19, "onset_of_direct_absorption_at_1_per_μm_eV": 3.53, "onset_above_band_gap_eV": 0.01, "onset_of_direct_absorption_at_10_per_μm_eV": 4.05, "direct_absorption_at_589_nm_per_μm": 0, "efficiency_of_an_ideal_solar_cell_0.5_μm_thick_by_direct_absorption_percent": 1.1}, "structure": {"cell": {"a": 7.172, "b": 7.74, "c": 10.895, "alpha": 80.62, "beta": 71.45, "gamma": 87.9}, "sites": [["C", "2i", 0.0384, 0.1345, 0.24], ["C", "2i", 0.0627, 0.681, 0.1007], ["C", "2i", 0.064, 0.495, 0.1507], ["C", "2i", 0.1041, 0.2345, 0.8947], ["C", "2i", 0.1186, 0.5942, 0.804], ["C", "2i", 0.1318, 0.7731, 0.7591], ["C", "2i", 0.2009, 0.6719, 0.4272], ["C", "2i", 0.2209, 0.2197, 0.1959], ["C", "2i", 0.2324, 0.3991, 0.1521], ["C", "2i", 0.2973, 0.3271, 0.8299], ["C", "2i", 0.3044, 0.2248, 0.477], ["H", "2i", 0.0277, -0.0059, 0.2734], ["H", "2i", 0.1083, 0.0966, 0.9322], ["H", "2i", 0.1511, 0.6305, 0.3515], ["H", "2i", 0.1187, 0.602, 0.5235], ["H", "2i", 0.1835, 0.8127, 0.4252], ["H", "2i", 0.1749, 0.2541, 0.4467], ["H", "2i", 0.2736, 0.8394, 0.7283], ["H", "2i", 0.352, 0.1467, 0.198], ["H", "2i", 0.3741, 0.4662, 0.1175], ["H", "2i", 0.394, 0.2928, 0.8902], ["H", "2i", 0.3312, 0.0846, 0.4861], ["H", "2i", 0.4307, 0.2971, 0.4055], ["P", "2i", 0.4215, 0.2435, 0.6764], ["O", "2i", 0.289, 0.5141, 0.8097], ["O", "2i", 0.2635, 0.2824, 0.603], ["O", "2i", 0.4034, 0.6257, 0.4071], ["O", "2i", 0.4807, 0.0599, 0.7001], ["Cl", "2i", 0.2863, 0.7935, 0.0309]], "relaxed_in": "r²SCAN+rVV10", "starting_structure": "a measured one from the Crystallography Open Database"}, "ground_state": {"method": "r²SCAN+rVV10", "program": "dft", "energy_above_hull_meV_per_atom": 237, "magnetic_order": "none"}, "notes_on_the_results": {"notes": ["Every transition is moved up by 0.80 eV, which makes the least direct gap 3.53 eV, as in HSE06. That is also its band gap.", "The transition across r²SCAN+rVV10's least direct gap, at the zone-boundary point k = (0, 0, 0.5), is weak: its Kane energy 2|p|²/m is 0.41 eV, as a mean over polarisations. The first transition at that point whose mean Kane energy is 1 eV or more lies 1.21 eV higher.", "Some polarisation reaches 1 per μm at 3.53 eV, but from 4.31 to 4.59 eV none does, and only at 5.62 eV do they all. The first polarisation lies at 15° from b and the last at 23° from c, 71° apart. In between, the strongest absorption falls back to 0.00 per μm, at 4.42 eV.", "Up to 11 eV, the mean ε₂, smoothed by 0.1 eV, has 5 peaks, of which the lowest in energy and the most prominent are 0.76 at 3.7 eV, 1.2 at 4.1 eV, 4.6 at 5.0 eV and 3.0 at 6.1 eV.", "A weaker band lies below the main absorption, and the onset at 1 per μm may be either's.", "The remaining notes are on the crystal's structure and ground state.", "The crystal's relaxation moved far from the starting structure.", "Its volume ends 7% smaller than in the measured structure from which it began. The calculation leaves out thermal and zero-point expansion."]}, "run_times": {"this_property": ["HSE06 single point with band energies (58 atoms, 18 k-points, bands at 7 k-points): 74 s on 32 vCPUs (Intel Xeon).", "r²SCAN+rVV10 single point with independent-particle optics (58 atoms, 40 k-points, 20-point k-mesh for the optics, 230 bands, k·p interpolation between the k-points): 24 s on 16 vCPUs (AMD EPYC).", "r²SCAN+rVV10 single point with independent-particle optics (58 atoms, 40 k-points, 1 k-point for the optics, 81 empty bands): 55 s on 16 vCPUs (Intel Xeon).", "Together these used 61 vCPU-minutes."]}}